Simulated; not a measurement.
{"formula": "Li3Sr2TaN4", "space_group": "Pnnm", "property": "relaxed structure and formation energy", "method": {"name": "r²SCAN", "program": "dft", "known_error": "On compounds other than oxides and halides in our tests, it missed measured formation enthalpies by 0.06 eV per atom and volumes by 1.6% on average. Its competing phases and elements may have used any of our builds. Put on one zero, their energies agreed within 0.13 meV per atom in nine of ten, but about one magnetic run in fifty ended in another state."}, "notes": ["A learned potential took the relaxation's first steps, and DFT finished it. No distortion of lower symmetry was looked for, except any that an order of spins or orbitals brings, so the crystal may be unstable against one.", "The values with spin–orbit coupling rest on a further run, with no atom moved. All the others leave it out.", "The hull is built from a list of measured and predicted phases of these elements, in the same method. Most of those were relaxed by a learned potential and then loosely by DFT, which in a few left the potential's cell as it was.", "In our tests the cohesive energies of 22 transition metals missed by 0.4 eV per atom on average, and a compound carries its elements' errors in proportion.", "A label such as Li1 counts that element's sites, in the structure's order.", "The formation energy is relative to bcc Li, fcc Sr (ferromagnetic in r²SCAN, unlike the real metal; the moments lower that metal by about 8 meV per Sr atom), bcc Ta and N₂ molecules.", "Our list of phases has no other structure of this formula, so none was compared.", "The gap in r²SCAN is typically 20 to 30% too narrow, by our tests."], "structure": {"cell": {"a": 8.683, "b": 8.973, "c": 6.977}, "sites": [["Li", "4g", 0.2043, 0.422, 0], ["Li", "8h", 0.0205, 0.3661, 0.2388], ["Sr", "4e", 0, 0, 0.2607], ["Sr", "4g", 0.2403, 0.7525, 0], ["Ta", "4g", 0.2864, 0.1373, 0], ["N", "4g", 0.0754, 0.2217, 0], ["N", "4g", 0.4534, 0.2827, 0], ["N", "8h", 0.1975, 0.5193, 0.2653]], "relaxed_in": "r²SCAN", "before_relaxation": {"source": "a calculated one from the Materials Project", "space_group": "Pnnm", "cell": {"a": 8.743, "b": 9.036, "c": 7.041}, "sites": [["Li", "4g", 0.2059, 0.4225, 0], ["Li", "8h", 0.019, 0.3652, 0.2376], ["Sr", "4e", 0, 0, 0.2602], ["Sr", "4g", 0.2423, 0.7541, 0], ["Ta", "4g", 0.2857, 0.1375, 0], ["N", "4g", 0.0741, 0.2209, 0], ["N", "4g", 0.4526, 0.2838, 0], ["N", "8h", 0.1979, 0.5192, 0.266]]}}, "values": {"formation_energy_eV_per_atom": -1.086, "energy_above_hull_meV_per_atom": 0, "cohesive_energy_eV_per_atom": 4.63, "band_gap_eV": 2.55, "gap_is_direct": true, "least_direct_gap_eV": 2.55, "density_g_per_cm3": 5.29, "volume_Å3_per_atom": 13.59, "magnetic_order": "none", "formation_energy_with_spin_orbit_eV_per_atom": -1.086, "band_gap_with_spin_orbit_eV": 2.55, "least_direct_gap_with_spin_orbit_eV": 2.55, "dimensions_of_bonding": 3, "is_polar": false, "nearest_neighbours_Å": {"Ta–N": 1.95, "Li–N": 2.05, "Sr–N": 2.6}, "neighbours": {"Li1": "4 N (2 at 2.05, 1 at 2.12 and 1 at 2.50 Å) and 2 Li at 2.36 Å [LiN₄ tetrahedron, uneven bonds, angles 92 to 129°]", "Li2": "4 N (1 at 2.07, 2 at 2.16 and 1 at 2.33 Å) [LiN₄ tetrahedron, uneven bonds, angles 89 to 123°]", "Sr1": "6 N (2 at 2.60, 2 at 2.64 and 2 at 2.77 Å)", "Sr2": "6 N at 2.68 to 2.95 Å and 5 Li (2 at 2.95, 1 at 2.98 and 2 at 3.01 Å) [SrN₆ octahedron, uneven bonds, angles 67 to 105°]", "Ta": "4 N (3 at 1.95 and 1 at 1.98 Å) [TaN₄ tetrahedron, angles 106 to 116°]", "N1 and N3": "1 Ta at 1.95 to 1.98 Å, 3 Li at 2.05 to 2.16 Å and 3 Sr at 2.64 to 2.95 Å", "N2": "1 Ta at 1.95 Å, 3 Li (2 at 2.33 and 1 at 2.50 Å) and 3 Sr (2 at 2.60 and 1 at 2.68 Å)"}, "shortest_distances_of_other_pairs_Å": {"Li–Ta": 2.65, "Sr–Ta": 3.32, "Sr–Sr": 3.34}, "lowest_mixture_of_other_formulas": [{"formula": "Li7TaN4", "space_group": "Pa-3", "share_of_atoms": 0.514, "formation_energy_eV_per_atom": -0.936, "structure_is_from": "the Materials Project"}, {"formula": "Sr5TaN5", "space_group": "Pbcm", "share_of_atoms": 0.314, "formation_energy_eV_per_atom": -1.134, "structure_is_by_analogy": true}, {"formula": "Sr2TaN3", "space_group": "C2/c", "share_of_atoms": 0.171, "formation_energy_eV_per_atom": -1.357, "structure_is_from": "the Materials Project"}], "energy_above_that_mixture_meV_per_atom": -16}, "notes_on_the_results": {"notes": ["Through its 4 N, each Li shares edges with 2 Li, 3 Sr and 1 Ta, and corners with 4 Li (Li–N–Li 99 to 120°), 6 Sr and 2 Ta. Through its 6 N, Sr1 shares edges with 4 Li, 6 Sr and 2 Ta, and corners with 10 Li and 2 Ta. Through its 6 N, Sr2 shares edges with 5 Li, 4 Sr and 1 Ta, and corners with 8 Li, 4 Sr (Sr–N–Sr 161°) and 4 Ta. Through its 4 N, Ta shares edges with 3 Li and 3 Sr, and corners with 6 Li and 6 Sr.", "The relaxed crystal is itself among the listed phases, one from the Materials Project, and the Materials Project or the COD lists a sample in its space group.", "No moments survive from a start with parallel spins.", "The band gap is direct, at a point near k = (0.37, 0, 0). Here k is in the reciprocal axes of the conventional cell."]}, "run_times": {"relaxation_and_ground_state": ["The learned potential PET-MAD, first guess at the structure, which DFT may not use (40 atoms): 13 s on 4 vCPUs (AMD EPYC).", "r²SCAN single point, 2 runs (40 atoms): 27 s (3×3×3 k-mesh) and 44 s (16 k-points, spin-polarised) on 4 vCPUs (AMD EPYC).", "r²SCAN single point (40 atoms, 72 k-points): 16 s on 16 vCPUs (AMD EPYC).", "r²SCAN relaxation (40 atoms, 16 k-points, 6 steps): 26 s on 16 vCPUs (AMD EPYC).", "r²SCAN single point with band energies, 3 runs (40 atoms, 16 k-points): from 13 s (bands at 17 k-points) to 18 s (bands at 40 k-points) on 16 vCPUs (AMD EPYC), summing to 47 s.", "r²SCAN+SOC single point with band energies (40 atoms, 3×3×3 k-mesh, bands at 12 k-points): 53 s on 16 vCPUs (AMD EPYC).", "Together these used 43 vCPU-minutes."]}}